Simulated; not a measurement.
{"material": "amorphous As₂₄In₁₆Ge₆Te₅₄", "family": "selector and phase-change alloys", "design": {"base": "Te", "second": "Ge", "second_percent": 6, "third": "As", "third_percent": 24, "fourth": "In", "fourth_percent": 16}, "nominal_atomic_percent": {"As": 24.0, "Ge": 6.0, "In": 16.0, "Te": 54.0}, "method": "A learned potential (a NEP) cooled 6 melts of about 100 atoms (starting temperature 1200 K) at 0.7 K/ps, under 0.3 GPa, and another, PET-MAD, annealed them. r²SCAN+rVV10 then relaxed each glass's atoms and volume at 0 K. The melts were cooled under a load, which was chosen to bring six trial glasses near their measured densities. So fast a quench leaves more disorder than a real glass has, and the composition may really crystallise or unmix. VASP then calculated the cells in r²SCAN+rVV10 at one k-point, without spin. A cell counts as relaxed if no force is over 0.15 eV/Å. A learned potential proposes how the ions follow a strain or a field, and directions in which it slides are pinned. That can leave one cell's modulus a fifth too high. The moduli are Voigt's averages, an upper bound. Neighbours are counted within 0.4 Å of the sum of their covalent radii but not across four-membered rings, and their means are over the atoms. The mean bond length averages each kind of bond's median. The formation energy is from the elements' crystals and molecules, whose runs had their own cutoff and k-meshes, with no correction. The electrons' responses are plain r²SCAN's. The spectrum is of independent electrons on a finer mesh, with the empty bands raised by HSE06's shift. Tauc's line is fitted where α is 100,000 to 400,000 per cm. The index is at 1550 nm, from that spectrum alone. The index leaves out the defects' absorption, below the Tauc gap or under 0.25 eV in r²SCAN. A nearly gapless cell's index can be a fifth from the others'.", "check_against_measurements": {"summary": "Against measurements on chalcogenide films and glasses, this method's mean error, and its root-mean-square error in a change, were: density 3% low and 4% (32 cases, and 1 with no value); Young's modulus 14% low and 20% (32 cases); index 7% high and 11% (18 cases); dielectric constant κ 4% high and 24% (8 cases, and 2 with no value); Tauc gap 22% low and 29% (27 cases). Over amorphous materials of all sorts, they were 1% high and 2% for 50 bond lengths, and 1% high and 13% for 53 coordination numbers. Between like materials the Tauc gap did no better than predicting no change. There were too few cases to judge dielectric constant κ. No formation energy or thermal conductivity was compared.", "properties": {"density": {"bar": "met", "least_change_taken_as_resolved": "10%"}, "Young's modulus": {"bar": "missed, with an error in a change of 20%, against a bar of 13% and 44% for predicting no change", "least_change_taken_as_resolved": "22%"}, "refractive index": {"bar": "missed, with an error in a change of 11%, against a bar of 3.5% and 22% for predicting no change", "least_change_taken_as_resolved": "13%"}, "mean bond length": {"bar": "missed, with an error in a change of 2.7% among films, against a bar of 2% and 22% for predicting no change", "least_change_taken_as_resolved": "4%"}, "mean coordination number": {"bar": "missed, with an error in a change of 13% (15% among films), against a bar of 10% and 69% for predicting no change", "least_change_taken_as_resolved": "17%"}}, "failed": {"Tauc gap, between like materials": "an error in a change of 29%, against a bar of 9% and 24% for predicting no change"}}, "remarks": ["Tauc's line is fitted to the cells' mean r²SCAN spectrum of independent electrons, raised by that much, where α is 100,000 to 400,000 cm⁻¹."], "density_g_per_cm3": {"mean": 5.47, "standard_error": 0.03, "cells": 6}, "youngs_modulus_gpa": {"mean": 23.774, "standard_error": 0.756, "cells": 6}, "refractive_index": {"mean": 3.924, "standard_error": 0.051, "cells": 4}, "static_dielectric_constant": {"mean": 21.777, "standard_error": 1.271, "cells": 3}, "tauc_gap_ev": {"mean": 0.831, "standard_error": 0.042, "cells": 4}, "mean_coordination": {"mean": 2.93, "standard_error": 0.017, "cells": 6}, "mean_bond_length_angstrom": {"mean": 2.73, "standard_error": 0.005, "cells": 6}, "formation_energy_ev_per_atom": {"mean": -0.069, "standard_error": 0.003, "cells": 6}, "reuss_lower_bound_on_youngs_modulus_gpa": 22.477, "neighbours": {"As": {"As": {"number": 1.361, "median_distance_angstrom": 2.495}, "Ge": {"number": 0.236, "median_distance_angstrom": 2.495}, "In": {"number": 0.056, "median_distance_angstrom": 2.672}, "Te": {"number": 1.403, "median_distance_angstrom": 2.651}}, "Ge": {"As": {"number": 0.944, "median_distance_angstrom": 2.495}, "Ge": {"number": 0.056, "median_distance_angstrom": 2.517}, "In": {"number": 0.028, "median_distance_angstrom": 2.72}, "Te": {"number": 2.667, "median_distance_angstrom": 2.645}}, "In": {"As": {"number": 0.083, "median_distance_angstrom": 2.672}, "Te": {"number": 4.042, "median_distance_angstrom": 2.853}}, "Te": {"As": {"number": 0.623, "median_distance_angstrom": 2.651}, "Ge": {"number": 0.296, "median_distance_angstrom": 2.645}, "In": {"number": 1.198, "median_distance_angstrom": 2.853}, "Te": {"number": 0.315, "median_distance_angstrom": 2.887}}}, "spectrum": {"note": "Near and below the gap it includes the defect states that so fast a quench leaves.", "photon_energy_ev": [0.3, 0.8, 1.3, 1.8, 2.3, 2.8, 3.3, 3.8], "epsilon_2": [0.0, 1.137, 4.508, 9.184, 12.517, 14.044, 14.016, 12.656]}, "notes_on_the_results": {"remarks": ["Cell 3 gave no response to a field. Its gap in r²SCAN is under 0.25 eV, which is too narrow for a finite field.", "HSE06's highest filled and lowest empty levels at Γ, which may be a defect's, lie 0.84, 0.93, 0.24, 0.90 eV apart in the cells. It puts the six levels on each side of the gap 0.33 eV further apart, on average, than r²SCAN does.", "The cells' own indices are 4.025, 3.992, 3.869, 3.808, and those cells' mean density is 5.452 g/cm³."]}, "run_times": ["melt and quench on a learned NEP in LAMMPS, and an anneal on PET-MAD-S 1.6, 6 runs (100 atoms): 972 to 1,035 s each on 4 vCPUs (AMD EPYC).", "r²SCAN+rVV10 relaxation in VASP, 6 runs (100 atoms): 629 to 1,709 s each on 16 vCPUs (AMD EPYC, Intel Xeon).", "r²SCAN response to a field in VASP, 3 runs (100 atoms): 1,800 to 3,199 s each on 16 vCPUs (AMD EPYC, Intel Xeon).", "r²SCAN+rVV10 force constants in VASP, 3 runs (100 atoms): 685 to 1,834 s each on 16 vCPUs (AMD EPYC, Intel Xeon).", "r²SCAN+rVV10 elastic constants in VASP, 6 runs (100 atoms): 928 to 1,884 s each on 16 vCPUs (AMD EPYC).", "HSE06 levels in VASP, 4 runs (100 atoms): 155 to 313 s each on 16 vCPUs (AMD EPYC).", "r²SCAN optical spectrum in VASP, 4 runs (100 atoms): 664 to 777 s each on 16 vCPUs (AMD EPYC).", "r²SCAN response to a field in VASP, with no result: 93 s on 16 vCPUs (Intel Xeon)."]}